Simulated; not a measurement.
{"formula": "PdPtAuIn", "space_group": "F-43m", "property": "relaxed structure and formation energy", "method": {"name": "r²SCAN", "program": "our DFT code", "known_error": "On alloys and other crystals with few anions or none in our tests, it missed measured formation enthalpies by 0.05 eV per atom and volumes by 1.5% on average. Its competing phases and elements may have used any of our builds. Put on one zero, their energies agreed within 0.13 meV per atom in nine of ten, but about one magnetic run in fifty ended in another state."}, "notes": ["A learned potential took the relaxation's first steps, and DFT finished it. No distortion of lower symmetry was looked for, except any that an order of spins or orbitals brings, so the crystal may be unstable against one.", "The values with spin–orbit coupling rest on a further run, with no atom moved. All the others leave it out. In our tests on six compounds, our DFT code and VASP differed by 0.01 eV per atom on average in the coupling's effect on the formation energy.", "The hull is built from a list of measured and predicted phases of these elements, in the same method. Most of those were relaxed by a learned potential and then loosely by DFT, which in a few left the potential's cell as it was.", "In our tests the cohesive energies of 22 transition metals missed by 0.4 eV per atom on average, and a compound carries its elements' errors in proportion.", "The states at the Fermi level are averaged over about 0.1 eV.", "The formation energy is relative to fcc Pd (ferromagnetic in r²SCAN, unlike the real metal; the moments lower that metal by about 10 meV per Pd atom), fcc Pt, fcc Au and tetragonal In."], "structure": {"cell": {"a": 6.457}, "sites": [["Pd", "4a", 0, 0, 0], ["Pt", "4b", 0.5, 0.5, 0.5], ["Au", "4c", 0.25, 0.25, 0.25], ["In", "4d", 0.75, 0.75, 0.75]], "relaxed_in": "r²SCAN", "before_relaxation": {"source": "a calculated one from the Alexandria database", "space_group": "F-43m", "cell": {"a": 6.519}, "sites": [["Pd", "4a", 0, 0, 0], ["Pt", "4b", 0.5, 0.5, 0.5], ["Au", "4c", 0.25, 0.25, 0.25], ["In", "4d", 0.75, 0.75, 0.75]]}}, "values": {"formation_energy_eV_per_atom": -0.383, "energy_above_hull_meV_per_atom": 51, "cohesive_energy_eV_per_atom": 4.28, "band_gap_eV": 0.0, "states_at_fermi_level_per_eV_per_atom": 0.37, "unenhanced_sommerfeld_coefficient_mJ_per_K2_per_mol_of_atoms": 0.87, "density_g_per_cm3": 15.13, "volume_Å3_per_atom": 16.82, "magnetic_order": "none", "formation_energy_with_spin_orbit_eV_per_atom": -0.368, "band_gap_with_spin_orbit_eV": 0.0, "states_at_fermi_level_with_spin_orbit_per_eV_per_atom": 0.39, "dimensions_of_bonding": 3, "is_polar": false, "nearest_neighbours_Å": {"Pd–In": 2.8, "Pt–Au": 2.8}, "neighbours": {"Pd": "4 In at 2.80 Å, 4 Au at 2.80 Å and 6 Pt at 3.23 Å", "Pt": "4 Au at 2.80 Å, 4 In at 2.80 Å and 6 Pd at 3.23 Å", "Au": "4 Pt at 2.80 Å, 4 Pd at 2.80 Å and 6 In at 3.23 Å", "In": "4 Pd at 2.80 Å, 4 Pt at 2.80 Å and 6 Au at 3.23 Å"}, "lowest_mixture_of_other_formulas": [{"formula": "Pd2AuIn", "space_group": "P4/mmm", "share_of_atoms": 0.444, "formation_energy_eV_per_atom": -0.478, "structure_is_from": "OQMD"}, {"formula": "Pt3In2", "space_group": "P6_3/mmc", "share_of_atoms": 0.278, "formation_energy_eV_per_atom": -0.583, "structure_is_from": "the Materials Project"}, {"formula": "PdAu5", "space_group": "Cmmm", "share_of_atoms": 0.167, "formation_energy_eV_per_atom": -0.064, "structure_is_from": "Alexandria"}, {"formula": "Pt3In", "space_group": "Pm-3m", "share_of_atoms": 0.111, "formation_energy_eV_per_atom": -0.433, "structure_is_from": "the Materials Project"}], "energy_above_that_mixture_meV_per_atom": 50}, "notes_on_the_results": {"notes": ["The crystal lies 51 meV per atom above another structure of this formula, one from Alexandria in space group Pmmm. That structure has a formation energy of −0.434 eV per atom and 16.7 Å³ per atom, and is listed with 4 atoms in its primitive cell. On its own mesh of k-points, that structure's gap is zero in r²SCAN.", "No lower state came from starting with parallel or opposed spins."]}, "run_times": {"relaxation_and_ground_state": ["The learned potential PET-MAD, first guess at the structure, which DFT may not use (4 atoms): 12 s on 4 vCPUs (Intel Xeon).", "Our DFT code, r²SCAN single point, 7 runs: from 6 s (4 atoms, 5×5×5 k-mesh, spin-polarised) to 22 s (8 atoms, 256 k-points, spin-polarised, light settings) on 4 vCPUs, summing to 74 s.", "Our DFT code, r²SCAN relaxation, 2 runs (4 atoms): 15 s (8×8×8 k-mesh, 5 steps) and 17 s (15×15×15 k-mesh, 4 steps) on 4 vCPUs.", "Our DFT code, r²SCAN single point with band energies (4 atoms, 9×9×9 k-mesh, bands at 132 k-points): 9 s on 4 vCPUs (Intel Xeon).", "Our DFT code, r²SCAN single point with density of states (4 atoms, 13×13×13 k-mesh): 14 s on 4 vCPUs (AMD EPYC).", "Our DFT code, r²SCAN+SOC single point with density of states (4 atoms, 13×13×13 k-mesh): 14 s on 16 vCPUs (AMD EPYC).", "Together these used 13 vCPU-minutes."]}}